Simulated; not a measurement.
{"formula": "Au6GaSn", "space_group": "R-3", "property": "electric field gradients and quadrupole couplings", "method": {"name": "r²SCAN", "program": "dft", "known_error": "These runs use's own PAW data, which differ from the ground state's."}, "notes": ["The gradients are for atoms at rest. Vzz is the tensor's principal value of largest size. A coupling is the size of eQVzz/h, for the isotope's tabulated quadrupole moment Q (Stone, IAEA, INDC(NDS)-0833, 2021).", "Spin–orbit coupling is left out, which can move the gradients at and beside Au and Sn. In our tests it moved some heavy elements' by next to nothing, and Bi's in Bi₂Se₃ by over half."], "caution": "Some of these results are doubtful; see the notes after them.", "values": {"sites": {"Au": {"Vzz_1e21_V_per_m2": -14.7, "asymmetry": 0.89, "Vzz_axis": "towards a neighbouring Au", "isotope": "197Au", "quadrupole_coupling_size_MHz": 194, "highest_NQR_line_MHz": 109}, "Ga": {"Vzz_1e21_V_per_m2": -7.93, "asymmetry": 0.01, "isotope": "69Ga", "quadrupole_coupling_size_MHz": 32.8, "highest_NQR_line_MHz": 16.4}, "Sn": {"Vzz_1e21_V_per_m2": 15.2, "asymmetry": 0.04}}}, "structure": {"cell": {"a": 7.54, "c": 9.104}, "sites": [["Au", "18f", 0.0342, 0.2456, 0.2123], ["Ga", "3a", 0, 0, 0], ["Sn", "3b", 0, 0, 0.5]], "relaxed_in": "r²SCAN", "starting_structure": "a calculated one from the Alexandria database"}, "ground_state": {"method": "r²SCAN", "program": "dft", "energy_above_hull_meV_per_atom": 70, "magnetic_order": "none"}, "notes_on_the_results": {"notes": ["By Löwdin's projections in the DFT code, Au's d orbitals hold 9.71 electrons, and dxy + dx²−y² − (dxz + dyz)/2 − dz² is 0.00, with z along the axis of Vzz. These counts move charge from anions to cations, so they compare only between sites with like neighbours, and to about 0.03 electron. A positive imbalance makes Vzz more positive, but uneven p orbitals, which aren't counted, often outweigh it.", "The gradient at Au is less sure than the known error says. Those of linear gold(I) were 11 to 38% too small, and those of square-planar gold(III) up to 1.9 mm/s off, most of all where the measured one is near zero.", "At Ga and Sn, a coarser mesh of k-points may change the gradient by up to a quarter, or by 0.04 × 10²¹ V/m² where it is small.", "Where the asymmetry is near 1, Vzz's sign and axis say little.", "The remaining notes are on the crystal's structure and ground state.", "The crystal's relaxation began in space group P-1 with 8 atoms in the primitive cell, and ended within 0.03 Å of the higher symmetry of space group R-3."]}, "run_times": {"this_property": ["r²SCAN single point with electric field gradients (8 atoms, 2,662 k-points): 45 s on 16 vCPUs (Intel Xeon).", "r²SCAN single point with electric field gradients on a coarser k-mesh as a check (8 atoms, 1,248 k-points): 63 s on 16 vCPUs (Intel Xeon).", "r²SCAN single point (8 atoms, 588 k-points): 28 s on 16 vCPUs (AMD EPYC).", "Together these used 36 vCPU-minutes."]}}